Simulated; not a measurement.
{"formula": "K2NaCuF6", "space_group": "Fm-3m", "property": "electronic permittivity and Born charges", "method": {"name": "HSE06 perturbation theory, with the ions held, on the structure from r²SCAN, in its magnetic order and averaged over that order's domains", "program": "dft", "known_error": "In our tests of HSE06 on 15 magnetic insulators, beside four in which it gave no value or didn't finish, the electronic permittivity was typically 6% from the measured one, and no crystal's mean error was much over 10%, except in two compounds of Eu, whose values were 20 and 51% too high."}, "notes": ["The indices and the reflectance, at normal incidence, hold well below the gap and above the vibrations, and the polarisability is by Clausius and Mossotti's relation.", "Tensors have x along a and y in the plane of a and b, and a Born tensor is that of the atom at its site's listed position, with a row for each direction of the field.", "The structure's stability wasn't tested in HSE06.", "The remaining notes are on the crystal's structure and ground state.", "r²SCAN can choose the wrong magnetic order, or give one to a crystal that really has none."], "caution": "The crystal's structure or ground state is in some doubt; see the notes after the results.", "structure": {"cell": {"a": 8.187}, "sites": [["K", "8c", 0.25, 0.25, 0.25], ["Na", "4a", 0, 0, 0], ["Cu", "4b", 0.5, 0.5, 0.5], ["F", "24e", 0.2695, 0, 0]], "relaxed_in": "r²SCAN", "starting_structure": "a calculated one from the Materials Project"}, "values": {"electronic_permittivity": 2.26, "refractive_index": 1.5, "principal_refractive_indices": [1.505, 1.505, 1.505], "birefringence": 0.0, "reflectance_below_the_gap": 0.041, "electronic_polarisability_Å3_per_formula_unit": 9.71, "electronic_permittivity_tensor": [[2.26, 0, 0], [0, 2.26, 0], [0, 0, 2.26]], "born_charges_e": [{"site": "K", "mean": 1.18}, {"site": "Na", "mean": 1.28}, {"site": "Cu", "mean": 2.34}, {"site": "F", "mean": -1.0, "tensor": [[-1.51, 0, 0], [0, -0.74, 0], [0, 0, -0.74]]}]}, "ground_state": {"method": "r²SCAN", "program": "dft", "energy_above_hull_meV_per_atom": 0, "magnetic_order": "antiferromagnetic"}, "notes_on_the_results": {"notes": ["The remaining notes are on the crystal's structure and ground state.", "Without a U, the gap in r²SCAN of a compound with moments on an open d shell can be several times too narrow."]}, "run_times": {"this_property": ["HSE06 single point (20 atoms, 3×3×3 k-mesh, spin-polarised): 17 s on 16 vCPUs (AMD EPYC).", "HSE06 DFPT permittivity and Born charges with their ground state (20 atoms, 3×3×3 k-mesh, further k-points of its own for the field's response, spin-polarised): 1.8 min on 32 vCPUs (AMD EPYC).", "Together these used 62 vCPU-minutes."]}}